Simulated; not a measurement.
{"formula": "Ba3AlSb2O9", "space_group": "P-3m1", "property": "relaxed structure and formation energy", "method": {"name": "r²SCAN", "program": "dft", "known_error": "On oxides and halides in our tests, it missed measured formation enthalpies by 0.07 eV per atom and volumes by 1% on average. Its competing phases and elements may have used any of our builds. Put on one zero, their energies agreed within 0.13 meV per atom in nine of ten, but about one magnetic run in fifty ended in another state."}, "notes": ["A learned potential took the relaxation's first steps, and DFT finished it. No distortion of lower symmetry was looked for, except any that an order of spins or orbitals brings, so the crystal may be unstable against one.", "The values with spin–orbit coupling rest on a further run, with no atom moved. All the others leave it out.", "The hull is built from a list of measured and predicted phases of these elements, in the same method. Most of those were relaxed by a learned potential and then loosely by DFT, which in a few left the potential's cell as it was.", "The states at the Fermi level are averaged over about 0.1 eV.", "A label such as Ba1 counts that element's sites, in the structure's order.", "The formation energy is relative to bcc Ba, fcc Al, rhombohedral Sb and O₂ molecules.", "Our list of phases has no other structure of this formula, so none was compared."], "caution": "Some of these results are doubtful; see the notes after them.", "values": {"formation_energy_eV_per_atom": -2.513, "energy_above_hull_meV_per_atom": 55, "cohesive_energy_eV_per_atom": 5.2, "band_gap_eV": 0.0, "states_at_fermi_level_per_eV_per_atom": 0.06, "unenhanced_sommerfeld_coefficient_mJ_per_K2_per_mol_of_atoms": 0.14, "density_g_per_cm3": 6.78, "volume_Å3_per_atom": 13.49, "magnetic_order": "none", "formation_energy_with_spin_orbit_eV_per_atom": -2.507, "band_gap_with_spin_orbit_eV": 0.0, "states_at_fermi_level_with_spin_orbit_per_eV_per_atom": 0.06, "dimensions_of_bonding": 3, "is_polar": false, "nearest_neighbours_Å": {"Al–O": 1.98, "Sb–O": 2.03, "Ba–O": 2.86}, "neighbours": {"Ba1": "12 O (6 at 2.88 and 6 at 2.89 Å) [BaO₁₂ cuboctahedron]", "Ba2": "12 O (3 at 2.86, 6 at 2.88 and 3 at 2.89 Å) [BaO₁₂ cuboctahedron]", "Al": "6 O at 1.98 Å [AlO₆ octahedron]", "Sb": "6 O (3 at 2.03 and 3 at 2.09 Å) [SbO₆ octahedron, angles 87 to 93°]", "O1": "2 Sb at 2.09 Å (180° apart) and 4 Ba (2 at 2.88 and 2 at 2.89 Å)", "O2": "1 Al at 1.98 Å, 1 Sb at 2.03 Å (Al–O–Sb 178°) and 4 Ba (1 at 2.86, 2 at 2.88 and 1 at 2.89 Å)"}, "shortest_distances_of_other_pairs_Å": {"Ba–Sb": 3.42, "Ba–Al": 3.52}, "lowest_mixture_of_other_formulas": [{"formula": "Ba4Sb2O9", "space_group": "P6_3/m", "share_of_atoms": 0.417, "formation_energy_eV_per_atom": -2.485, "structure_is_by_analogy": true}, {"formula": "BaAl2O4", "space_group": "P6_3", "share_of_atoms": 0.233, "formation_energy_eV_per_atom": -3.326, "structure_is_from": "the Materials Project"}, {"formula": "BaSb2O6", "space_group": "P-31m", "share_of_atoms": 0.2, "formation_energy_eV_per_atom": -2.075, "structure_is_from": "the Materials Project"}, {"formula": "Ba2Sb2O5", "space_group": "Pnma", "share_of_atoms": 0.15, "formation_energy_eV_per_atom": -2.276, "structure_is_from": "the Materials Project"}], "energy_above_that_mixture_meV_per_atom": 55}, "structure": {"cell": {"a": 5.75, "c": 7.065}, "sites": [["Ba", "1a", 0, 0, 0], ["Ba", "2d", "1/3", "2/3", 0.3349], ["Al", "1b", 0, 0, 0.5], ["Sb", "2d", "1/3", "2/3", 0.8194], ["O", "3e", 0.5, 0, 0], ["O", "6i", 0.1626, 0.8374, 0.6612]], "relaxed_in": "r²SCAN", "before_relaxation": {"source": "a calculated one from the Alexandria database", "space_group": "P-3m1", "cell": {"a": 5.816, "c": 7.145}, "sites": [["Ba", "1a", 0, 0, 0], ["Ba", "2d", "1/3", "2/3", 0.3349], ["Al", "1b", 0, 0, 0.5], ["Sb", "2d", "1/3", "2/3", 0.8195], ["O", "3e", 0.5, 0, 0], ["O", "6i", 0.1625, 0.8375, 0.6611]]}}, "notes_on_the_results": {"notes": ["Through its 12 O, Ba1 shares faces with 6 Ba, 2 Al and 6 Sb, and corners with 12 Ba. Through its 12 O, Ba2 shares faces with 6 Ba, 3 Al and 5 Sb, and corners with 12 Ba. Through its 6 O, Al shares faces with 8 Ba, and corners with 6 Sb. Through its 6 O, Sb shares faces with 8 Ba, and corners with 3 Al and 3 Sb (Sb–O–Sb 180°).", "No moments survive from a start with parallel spins.", "By the formula's charges, its Sb has a partly filled s shell, so in the real crystal those ions may split into two valences and open a gap. In our tests BaBiO₃, SrBiO₃ and BiO₂ were metals with one Bi site, but had gaps in lower forms with two."]}, "run_times": {"relaxation_and_ground_state": ["The learned potential PET-MAD, first guess at the structure, which DFT may not use (15 atoms): 19 s on 4 vCPUs (AMD EPYC).", "r²SCAN single point, 3 runs (15 atoms): from 5 s (100 k-points, light settings) to 9 s (4×4×4 k-mesh, spin-polarised) on 4 vCPUs (AMD EPYC), summing to 22 s.", "r²SCAN single point (15 atoms, 525 k-points): 9 s on 16 vCPUs (AMD EPYC).", "r²SCAN relaxation (15 atoms, 243 k-points, 5 steps): 9 s on 16 vCPUs (Intel Xeon).", "r²SCAN single point with band energies (15 atoms, 288 k-points, bands at 131 k-points): 9 s on 16 vCPUs (AMD EPYC).", "r²SCAN single point with density of states (15 atoms, 100 k-points, 800-point k-mesh for the density of states): 16 s on 16 vCPUs (Intel Xeon).", "r²SCAN+SOC single point with density of states (15 atoms, 100 k-points, 800-point k-mesh for the density of states): 18 s on 16 vCPUs (AMD EPYC).", "Together these used 19 vCPU-minutes."]}}